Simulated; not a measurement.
{"formula": "ZnInSn", "space_group": "P-1", "property": "orbital make-up of the electronic states", "method": {"name": "r²SCAN, with Löwdin's projections of the states", "program": "our DFT code", "known_error": "In our tests on 61 crystals, our DFT code and VASP agreed within 0.05 eV on a centre and 1 point on a share nine times in ten, but another choice of orbitals often changes a share by 10 to 60% of itself, and typically moves a centre by 0.1 eV, or by 0.3 for an early metal's d and 0.7 for a metal's p."}, "notes": ["Our DFT code projects the states on free atoms' orbitals, made orthogonal by Löwdin's method, and our own script averages over energy, so counts and shares are approximate.", "A shell's centre is the mean energy of the middle 80% of its filled states, over all its element's atoms, and its marks are the means around their 10% and 90% points. Its count includes its share of the bonds, so a formally empty shell has one too.", "In our tests against measurement (in arXiv:1505.05245 and arXiv:2007.11150), r²SCAN put the d states of Zn and Cd 1.6 to 3.2 eV too high.", "Energies are from the Fermi level, and states are counted down to −17 eV. A shell may have gaps between its marks, so its centre is a mean and needn't be a level. Weight in a distant band can pull a mark far out, and the centre too.", "Densities of states are of both spins, and are converged to about 5%, except beside narrow peaks and in dips. Those at the Fermi level are averaged over about 0.1 eV, so beside a steep edge they take in its tail.", "The rest of the states lies in shells that aren't named, such as most elements' outer s, or in no orbital, as between the atoms. Most metals' empty p shells aren't projected on, so their neighbours' counts and shares take in part of that weight.", "These states are calculated without spin–orbit coupling, which would split In 5p and Sn 5p.", "The remaining notes are on the crystal's structure and ground state.", "The crystal's structure is within 0.1 Å of space group C2/m.", "r²SCAN puts grey tin, the reference for Sn, about 0.1 eV per atom too far below white tin, the metal (against the real difference in Mehl et al., arXiv:2010.07168). So a metal's formation energy can be about 0.1 eV too high for each Sn atom, as our fit to measured intermetallics also finds, with a wide scatter. That changes its energy above the hull only where elemental Sn is a competing phase."], "structure": {"cell": {"a": 4.168, "b": 5.587, "c": 6.587, "alpha": 73.06, "beta": 71.44, "gamma": 89.75}, "sites": [["Zn", "2i", 0.2237, 0.3526, 0.0551], ["In", "2i", 0.4445, 0.7177, 0.6088], ["Sn", "2i", 0.147, 0.8242, 0.2026]], "relaxed_in": "r²SCAN", "starting_structure": "a calculated one from the Alexandria database"}, "values": {"filled_shells": {"Zn 3d": {"electrons_per_atom": 10.0, "centre_eV": -7.83, "lower_mark_eV": -8.2, "upper_mark_eV": -7.4}, "In 5s": {"electrons_per_atom": 1.4, "centre_eV": -5.04, "lower_mark_eV": -8.8, "upper_mark_eV": -1.3}, "In 5p": {"electrons_per_atom": 2.1, "centre_eV": -3.62, "lower_mark_eV": -8.6, "upper_mark_eV": -0.5}, "Sn 5s": {"electrons_per_atom": 1.7, "centre_eV": -6.73, "lower_mark_eV": -9.8, "upper_mark_eV": -2.0}, "Sn 5p": {"electrons_per_atom": 2.6, "centre_eV": -3.16, "lower_mark_eV": -7.6, "upper_mark_eV": -0.6}}, "states_at_the_fermi_level_per_eV_per_atom": 0.36, "mean_states_per_eV_per_atom_in_ranges_from_the_fermi_level": {"−1.5 to 0 eV": 0.41, "−0.3 to 0 eV": 0.39, "0 to 0.3 eV": 0.37, "0 to 1.5 eV": 0.41}, "shares_at_the_fermi_level_percent": {"Sn 5p": 35, "In 5p": 33, "In 5s": 9, "Sn 5s": 7, "Zn 3d": 1, "the rest": 15}, "states_at_the_fermi_level_per_eV_per_atom_of_its_element": {"Zn 3d": 0.009, "In 5s": 0.094, "In 5p": 0.36, "Sn 5s": 0.072, "Sn 5p": 0.38}}, "ground_state": {"method": "r²SCAN", "program": "our DFT code", "energy_above_hull_meV_per_atom": 108, "magnetic_order": "none"}, "notes_on_the_results": {"notes": ["Within 1.5 eV of the Fermi level the density of states, per eV and atom and averaged over about 0.1 eV, is highest (0.47) at −1.20 eV. Within 1.5 eV of the Fermi level it is lowest (0.36) at the Fermi level."]}, "run_times": {"this_property": ["Our DFT code, r²SCAN single point with density of states (6 atoms, 378 k-points, 2,431-point k-mesh for the density of states): 38 s on 16 vCPUs (AMD EPYC)."]}}